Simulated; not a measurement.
{"formula": "Ti9Zn2Ga", "space_group": "P4/mmm", "property": "relaxed structure and formation energy", "method": {"name": "r²SCAN", "program": "dft", "known_error": "On alloys and other crystals with few anions or none in our tests, it missed measured formation enthalpies by 0.05 eV per atom and volumes by 1.5% on average. Its competing phases and elements may have used any of our builds. Put on one zero, their energies agreed within 0.13 meV per atom in nine of ten, but about one magnetic run in fifty ended in another state."}, "notes": ["A learned potential took the relaxation's first steps, and DFT finished it. No distortion of lower symmetry was looked for, except any that an order of spins or orbitals brings, so the crystal may be unstable against one.", "The hull is built from a list of measured and predicted phases of these elements, in the same method. Most of those were relaxed by a learned potential and then loosely by DFT, which in a few left the potential's cell as it was.", "In our tests the cohesive energies of 22 transition metals missed by 0.4 eV per atom on average, and a compound carries its elements' errors in proportion.", "The states at the Fermi level are averaged over about 0.1 eV.", "A label such as Ti1 counts that element's sites, in the structure's order.", "The formation energy is relative to ω-Ti (lower in r²SCAN than its usual form), hcp Zn and α-Ga.", "Our list of phases has no other structure of this formula, so none was compared.", "r²SCAN can give a metal moments that are too large, or that the real one lacks, and can choose the wrong order."], "structure": {"cell": {"a": 4.022, "c": 11.981}, "sites": [["Ti", "1a", 0, 0, 0], ["Ti", "2e", 0, 0.5, 0.5], ["Ti", "2g", 0, 0, 0.3339], ["Ti", "4i", 0, 0.5, 0.1662], ["Zn", "2h", 0.5, 0.5, 0.3338], ["Ga", "1c", 0.5, 0.5, 0]], "relaxed_in": "r²SCAN", "before_relaxation": {"source": "a calculated one from the Alexandria database", "space_group": "P4/mmm", "cell": {"a": 4.017, "c": 12.037}, "sites": [["Ti", "1a", 0, 0, 0], ["Ti", "2e", 0, 0.5, 0.5], ["Ti", "2g", 0, 0, 0.3337], ["Ti", "4i", 0, 0.5, 0.1661], ["Zn", "2h", 0.5, 0.5, 0.3337], ["Ga", "1c", 0.5, 0.5, 0]]}}, "values": {"formation_energy_eV_per_atom": -0.192, "energy_above_hull_meV_per_atom": 14, "cohesive_energy_eV_per_atom": 4.19, "band_gap_eV": 0.0, "states_at_fermi_level_per_eV_per_atom": 0.86, "unenhanced_sommerfeld_coefficient_mJ_per_K2_per_mol_of_atoms": 2.03, "density_g_per_cm3": 5.41, "volume_Å3_per_atom": 16.15, "magnetic_order": "antiferromagnetic", "kind_of_order_is_decided_in_this_method": true, "net_moment_μB_per_formula_unit": 0.0, "dimensions_of_bonding": 3, "is_polar": false, "nearest_neighbours_Å": {"Ti–Ga": 2.83, "Ti–Ti": 2.83, "Ti–Zn": 2.83}, "neighbours": {"Ti1": "8 Ti at 2.83 Å and 4 Ga at 2.84 Å [cuboctahedron]", "Ti2": "8 Ti (4 at 2.83 and 4 at 2.84 Å) and 4 Zn at 2.83 Å [cuboctahedron]", "Ti3": "8 Ti (4 at 2.83 and 4 at 2.84 Å) and 4 Zn at 2.84 Å [cuboctahedron]", "Ti4": "8 Ti (2 at 2.83 and 6 at 2.84 Å), 2 Ga at 2.83 Å and 2 Zn at 2.84 Å [cuboctahedron]", "Zn": "12 Ti (4 at 2.83 and 8 at 2.84 Å) [cuboctahedron]", "Ga": "12 Ti (8 at 2.83 and 4 at 2.84 Å) [cuboctahedron]"}, "shortest_distances_of_other_pairs_Å": {"Zn–Zn": 3.98, "Zn–Ga": 4.0}, "lowest_mixture_of_other_formulas": [{"formula": "Ti2Zn", "space_group": "I4/mmm", "share_of_atoms": 0.5, "formation_energy_eV_per_atom": -0.18, "structure_is_from": "the Materials Project"}, {"formula": "Ti3Ga", "space_group": "P6_3/mmc", "share_of_atoms": 0.333, "formation_energy_eV_per_atom": -0.346, "structure_is_from": "the Materials Project"}, {"formula": "Ti", "share_of_atoms": 0.167}], "energy_above_that_mixture_meV_per_atom": 14}, "run_times": {"relaxation_and_ground_state": ["The learned potential PET-MAD, first guess at the structure, which DFT may not use (12 atoms): 12 s on 4 vCPUs (AMD EPYC).", "r²SCAN single point, 12 runs (12 atoms): from 12 s (256 k-points, light settings) to 37 s (256 k-points, spin-polarised, light settings) on 4 vCPUs (AMD EPYC), summing to 5.3 min.", "r²SCAN single point, 6 runs (spin-polarised): from 16 s (12 atoms, 256 k-points, light settings) to 44 s (24 atoms, 242 k-points) on 16 vCPUs (AMD EPYC), summing to 2.2 min.", "r²SCAN relaxation, 3 runs: from 10 s (12 atoms, 196 k-points, 6 steps) to 41 s (24 atoms, 98 k-points, spin-polarised, 5 steps) on 16 vCPUs (AMD EPYC), summing to 62 s.", "r²SCAN single point with band energies (24 atoms, 242 k-points, bands at 70 k-points, spin-polarised): 61 s on 16 vCPUs (AMD EPYC).", "Together these used 90 vCPU-minutes."]}}